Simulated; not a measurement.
{"series": "H in the O vacancy + H on a nearby anion → the vacancy + H₂, in a cell of charge +2, at the vacancy that O228 leaves in a stack of amorphous HfO₂ on amorphous Al₂O₃, and in stacks made from the same glass, by the share of Zr among Hf and Zr", "what_changes": "the share of Zr among Hf and Zr, and with it the glass's own bonds and built-in field, as it rearranged when its cations were replaced. So a change between members is partly an accident of this small cell, and needn't have the sign of the mean over a film", "about": "These values are gathered from the members' own records, and the series may have further members that aren't given here. A pair of members is compared in the methods that have both. The methods disagree on it if two put it in opposite orders, each by more than any stated margin, and it's otherwise too close to tell if one is within that margin. Signs are counted likewise. A percentage is null where the mean size is within the margin. Agreement between methods doesn't show that they're right.", "quantities": [{"quantity": "the barrier from the start, in eV", "methods_and_checks": ["Plane-wave PAW DFT, with waves that fade out about a cutoff of 510 eV and end at 561, the one k-point (¼, ¼, ¼) and 0.01 eV of Gaussian smearing. A learned potential proposed each route, and r²SCAN and HSE06 each relaxed its ends and its elastic band, unless a member's note says otherwise. The other hybrids are single points on HSE06's path, and the other functionals on r²SCAN's. Each member has its own lowest route, so the partner atoms can differ, as well as what the series changes. A route has a start and an end. Each is this route's own local minimum, with the reactants or the products side by side, and their lowest form can lie well under it. Against 10 measured activation energies of H₂'s reaction with dangling bonds and of the H's loss, with zero-point terms, HSE06 was 0.35 eV off on average (16% of their size). That missed our marks, but beat predicting no change between like cases. The others' mean misses were: HISS 0.36 eV (17%), r²SCAN 0.39 eV (18%). At the Si and Ge of a channel, its barriers counted from H₂ in the gas were on average 0.33 eV too low (21%), and its energies to free an H atom 0.48 eV too high (18%). Some of the measured barriers count from H₂ dissolved in the oxide, which could move that first error by 0.1 eV (6%) either way. Those are all in Si, SiGe, SiC or SiO₂, and no other material's, passivant's or step's energy was checked."], "members": [{"member": "0%: a vacancy of O, with amorphous HfO₂", "HSE06": 0.54, "HISS": 0.59, "r²SCAN": 0.44}, {"member": "100%: a vacancy of O, with amorphous ZrO₂", "note": "In HSE06 and r²SCAN the program warned that an end may lie above its minimum, which would make the barrier from it too low. In r²SCAN another route's start, with the reactants placed otherwise, lies 0.92 eV under this one's, so the barrier from there is that much higher. In r²SCAN another route's end, with the products placed otherwise, lies 0.72 eV under this one's, so the barrier from there is that much higher.", "HSE06": 0.22, "HISS": 0.3, "r²SCAN": 0.15}], "agreement": {"margin": 0.05, "all methods": {"on_each_member's_sign": {"agree": 2, "disagree": 0}, "on_each_pair's_order": {"agree": 1, "disagree": 0}}, "HISS against HSE06": {"on_each_member's_sign": {"agree": 2, "disagree": 0}, "on_each_pair's_order": {"agree": 1, "disagree": 0}, "mean_difference": 0.065, "mean_absolute_difference_as_percent_of_the_mean_size": 17.1, "mean_absolute_difference_in_changes_between_members_as_percent_of_their_mean_size": 9.4}, "r²SCAN against HSE06": {"on_each_member's_sign": {"agree": 2, "disagree": 0}, "on_each_pair's_order": {"agree": 1, "disagree": 0}, "mean_difference": -0.085, "mean_absolute_difference_as_percent_of_the_mean_size": 22.4, "mean_absolute_difference_in_changes_between_members_as_percent_of_their_mean_size": 9.4}}}, {"quantity": "the reverse barrier, in eV", "methods_and_checks": ["Plane-wave PAW DFT, with waves that fade out about a cutoff of 510 eV and end at 561, the one k-point (¼, ¼, ¼) and 0.01 eV of Gaussian smearing. A learned potential proposed each route, and r²SCAN and HSE06 each relaxed its ends and its elastic band, unless a member's note says otherwise. The other hybrids are single points on HSE06's path, and the other functionals on r²SCAN's. Each member has its own lowest route, so the partner atoms can differ, as well as what the series changes. A route has a start and an end. Each is this route's own local minimum, with the reactants or the products side by side, and their lowest form can lie well under it. Against 10 measured activation energies of H₂'s reaction with dangling bonds and of the H's loss, with zero-point terms, HSE06 was 0.35 eV off on average (16% of their size). That missed our marks, but beat predicting no change between like cases. The others' mean misses were: HISS 0.36 eV (17%), r²SCAN 0.39 eV (18%). At the Si and Ge of a channel, its barriers counted from H₂ in the gas were on average 0.33 eV too low (21%), and its energies to free an H atom 0.48 eV too high (18%). Some of the measured barriers count from H₂ dissolved in the oxide, which could move that first error by 0.1 eV (6%) either way. Those are all in Si, SiGe, SiC or SiO₂, and no other material's, passivant's or step's energy was checked."], "members": [{"member": "0%: a vacancy of O, with amorphous HfO₂", "HSE06": 0.12, "HISS": 0.18, "r²SCAN": 0.11}, {"member": "100%: a vacancy of O, with amorphous ZrO₂", "note": "In HSE06 and r²SCAN the program warned that an end may lie above its minimum, which would make the barrier from it too low. In r²SCAN another route's start, with the reactants placed otherwise, lies 0.92 eV under this one's, so the barrier from there is that much higher. In r²SCAN another route's end, with the products placed otherwise, lies 0.72 eV under this one's, so the barrier from there is that much higher.", "HSE06": 0.09, "HISS": 0.13, "r²SCAN": 0.08}], "agreement": {"margin": 0.05, "all methods": {"on_each_member's_sign": {"agree": 2, "disagree": 0}, "on_each_pair's_order": {"agree": 0, "disagree": 0, "too_close_to_tell": 1}}, "HISS against HSE06": {"on_each_member's_sign": {"agree": 2, "disagree": 0}, "on_each_pair's_order": {"agree": 0, "disagree": 0, "too_close_to_tell": 1}, "mean_difference": 0.05, "mean_absolute_difference_as_percent_of_the_mean_size": 47.6, "mean_absolute_difference_in_changes_between_members_as_percent_of_their_mean_size": null}, "r²SCAN against HSE06": {"on_each_member's_sign": {"agree": 2, "disagree": 0}, "on_each_pair's_order": {"agree": 0, "disagree": 0, "too_close_to_tell": 1}, "mean_difference": -0.01, "mean_absolute_difference_as_percent_of_the_mean_size": 9.5, "mean_absolute_difference_in_changes_between_members_as_percent_of_their_mean_size": null}}}, {"quantity": "the reaction energy, in eV", "methods_and_checks": ["Plane-wave PAW DFT, with waves that fade out about a cutoff of 510 eV and end at 561, the one k-point (¼, ¼, ¼) and 0.01 eV of Gaussian smearing. A learned potential proposed each route, and r²SCAN and HSE06 each relaxed its ends and its elastic band, unless a member's note says otherwise. The other hybrids are single points on HSE06's path, and the other functionals on r²SCAN's. Each member has its own lowest route, so the partner atoms can differ, as well as what the series changes. A route has a start and an end. Each is this route's own local minimum, with the reactants or the products side by side, and their lowest form can lie well under it. Against 10 measured activation energies of H₂'s reaction with dangling bonds and of the H's loss, with zero-point terms, HSE06 was 0.35 eV off on average (16% of their size). That missed our marks, but beat predicting no change between like cases. The others' mean misses were: HISS 0.36 eV (17%), r²SCAN 0.39 eV (18%). At the Si and Ge of a channel, its barriers counted from H₂ in the gas were on average 0.33 eV too low (21%), and its energies to free an H atom 0.48 eV too high (18%). Some of the measured barriers count from H₂ dissolved in the oxide, which could move that first error by 0.1 eV (6%) either way. Those are all in Si, SiGe, SiC or SiO₂, and no other material's, passivant's or step's energy was checked."], "members": [{"member": "0%: a vacancy of O, with amorphous HfO₂", "HSE06": 0.41, "HISS": 0.42, "r²SCAN": 0.34}, {"member": "100%: a vacancy of O, with amorphous ZrO₂", "note": "In HSE06 and r²SCAN the program warned that an end may lie above its minimum, which would make the barrier from it too low. In r²SCAN another route's start, with the reactants placed otherwise, lies 0.92 eV under this one's, so the barrier from there is that much higher. In r²SCAN another route's end, with the products placed otherwise, lies 0.72 eV under this one's, so the barrier from there is that much higher.", "HSE06": 0.13, "HISS": 0.17, "r²SCAN": 0.07}], "agreement": {"margin": 0.05, "all methods": {"on_each_member's_sign": {"agree": 2, "disagree": 0}, "on_each_pair's_order": {"agree": 1, "disagree": 0}}, "HISS against HSE06": {"on_each_member's_sign": {"agree": 2, "disagree": 0}, "on_each_pair's_order": {"agree": 1, "disagree": 0}, "mean_difference": 0.025, "mean_absolute_difference_as_percent_of_the_mean_size": 9.3, "mean_absolute_difference_in_changes_between_members_as_percent_of_their_mean_size": 10.7}, "r²SCAN against HSE06": {"on_each_member's_sign": {"agree": 2, "disagree": 0}, "on_each_pair's_order": {"agree": 1, "disagree": 0}, "mean_difference": -0.065, "mean_absolute_difference_as_percent_of_the_mean_size": 24.1, "mean_absolute_difference_in_changes_between_members_as_percent_of_their_mean_size": 3.6}}}]}